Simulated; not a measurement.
{"formula": "Rb3LiCr2Br9", "space_group": "P-3m1", "property": "effective masses", "method": {"name": "r²SCAN+U+rVV10 without spin–orbit coupling or phonons, as the bare bands' conductivity masses, averaged over each edge's carriers at 300 K", "program": "The DFT code and BoltzTraP2 26.3.1", "known_error": "We have no test on magnets, whose masses depend strongly on the functional and the U."}, "notes": ["A carrier's mass is the harmonic mean over directions.", "The distance to the next band is the least at one k-point, among the states within 0.1 eV of the edge.", "The masses are averaged over magnetic domains.", "A density-of-states mass is that of one band with both spins which would hold as many carriers.", "The moments are held in their order, which a real crystal may have lost at 300 K. Another order, even of nearly the same energy, can halve or double a heavy mass.", "These masses can depend strongly on the U, and with the same U two codes differed by a quarter in one of our tests. Real carriers in such a crystal may hop as small polarons, which are left out.", "The remaining notes are on the crystal's structure and ground state.", "In our tests on five chlorides and bromides, the gap in r²SCAN with a U was up to 1.5 eV too narrow.", "r²SCAN+U+rVV10 can choose the wrong magnetic order, or give one to a crystal that really has none."], "caution": "Some of these results are doubtful; see the notes after them.", "values": {"electron_mass_mₑ": 0.57, "electron_masses_by_direction_mₑ": {"in the ab plane": 0.51, "along c": 0.77}, "electron_density_of_states_mass_mₑ": 0.51, "effective_density_of_conduction_states_at_300_K_per_cm3": 9e+18, "conduction_bottom_at": "L", "distance_to_the_next_conduction_band_of_its_spin_eV": 0.22, "distance_to_the_conduction_bottom_of_the_other_spin_eV": 2.38, "hole_mass_mₑ": 1.9, "hole_masses_by_direction_mₑ": {"in the ab plane": 1.6, "along c": 2.7}, "hole_density_of_states_mass_mₑ": 2.5, "effective_density_of_valence_states_at_300_K_per_cm3": 9.7e+19, "valence_top_at": "Γ", "distance_to_the_next_valence_band_of_its_spin_eV": 1.01, "distance_to_the_valence_top_of_the_other_spin_eV": 1.1}, "structure": {"cell": {"a": 7.382, "c": 9.062}, "sites": [["Rb", "1a", 0, 0, 0], ["Rb", "2d", "1/3", "2/3", 0.3411], ["Li", "1b", 0, 0, 0.5], ["Cr", "2d", "1/3", "2/3", 0.8297], ["Br", "3e", 0.5, 0, 0], ["Br", "6i", 0.1695, 0.8305, 0.674]], "relaxed_in": "r²SCAN+U+rVV10 (U = 1 eV on Cr)", "starting_structure": "a calculated one from the Alexandria database"}, "ground_state": {"method": "r²SCAN+U+rVV10", "program": "dft", "energy_above_hull_meV_per_atom": 35, "magnetic_order": "ferromagnetic", "kind_of_order_is_decided_in_this_method": false}, "notes_on_the_results": {"notes": ["HSE06 puts a band edge in another valley, so the masses may differ from these.", "The gap of these bands, 0.18 eV, is well under HSE06's, 0.38, but HSE06 can overstate the gaps of such compounds, so either may be the nearer.", "The real crystal may be a metal, without these band edges.", "The remaining notes are on the crystal's structure and ground state.", "The magnetic order is undecided, since an order that lay near or below parallel spins in rougher runs has no final run on this structure.", "A distortion to a lower symmetry strains the crystal by up to 0.5% and shifts atoms by up to 0.06 Å, which is averaged out in the structure that is given."]}, "run_times": {"this_property": ["r²SCAN+U+rVV10 single point with band energies, 5 runs (15 atoms, 100 k-points, spin-polarised): from 19 s (bands at 74 k-points) to 2.5 min (bands at 269 k-points) on 16 vCPUs, summing to 7.5 min.", "BoltzTraP2, band interpolation and Boltzmann transport (15 atoms, 3 bands, 595 irreducible k-points): 8 s on 4 vCPUs (AMD EPYC).", "Together these used 2.0 vCPU-hours."]}}